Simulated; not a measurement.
{"formula": "RbAg5S3", "space_group": "P-62c", "property": "relaxed structure and formation energy", "method": {"name": "r²SCAN", "program": "dft", "known_error": "On compounds other than oxides and halides in our tests, it missed measured formation enthalpies by 0.06 eV per atom and volumes by 1.6% on average. Its competing phases and elements may have used any of our builds. Put on one zero, their energies agreed within 0.13 meV per atom in nine of ten, but about one magnetic run in fifty ended in another state."}, "notes": ["The hull is built from a list of measured and predicted phases of these elements, in the same method. Most of those were relaxed by a learned potential and then loosely by DFT, which in a few left the potential's cell as it was.", "In our tests the cohesive energies of 22 transition metals missed by 0.4 eV per atom on average, and a compound carries its elements' errors in proportion.", "A label such as Rb1 counts that element's sites, in the structure's order.", "The formation energy is relative to bcc Rb, fcc Ag and orthorhombic S₈.", "r²SCAN puts Cu's and Ag's filled d levels too high, so such a compound's gap is typically 0.6 to 1.1 eV too narrow, and can close."], "structure": {"cell": {"a": 13.515, "c": 8.055}, "sites": [["Rb", "2a", 0, 0, 0], ["Rb", "4f", "1/3", "2/3", 0.0008], ["Ag", "6g", 0.4695, 0, 0], ["Ag", "6h", 0.3033, 0.0049, 0.25], ["Ag", "6h", 0.3616, 0.3623, 0.25], ["Ag", "12i", 0.1512, 0.8181, 0.0003], ["S", "6h", 0.0898, 0.8665, 0.25], ["S", "6h", 0.11, 0.5322, 0.25], ["S", "6h", 0.442, 0.2211, 0.25]], "relaxed_in": "r²SCAN", "before_relaxation": {"source": "a measured one from the Crystallography Open Database", "space_group": "P-62c", "cell": {"a": 13.296, "c": 8.006}, "sites": [["Rb", "2a", 0, 0, 0], ["Rb", "4f", "1/3", "2/3", 0.0008], ["Ag", "6g", 0.4631, 0, 0], ["Ag", "6h", 0.2946, 0.0037, 0.25], ["Ag", "6h", 0.3708, 0.3676, 0.25], ["Ag", "12i", 0.1492, 0.8158, 0.0008], ["S", "6h", 0.0825, 0.8592, 0.25], ["S", "6h", 0.1106, 0.5293, 0.25], ["S", "6h", 0.4428, 0.2181, 0.25]]}}, "values": {"formation_energy_eV_per_atom": -0.402, "energy_above_hull_meV_per_atom": 0, "cohesive_energy_eV_per_atom": 3.06, "band_gap_eV": 0.88, "gap_is_direct": true, "least_direct_gap_eV": 0.88, "density_g_per_cm3": 5.64, "volume_Å3_per_atom": 23.59, "magnetic_order": "none", "dimensions_of_bonding": 3, "is_polar": false, "nearest_neighbours_Å": {"Ag–S": 2.39, "Rb–S": 3.31}, "neighbours": {"Rb1 and Rb2": "6 S at 3.31 to 3.32 Å [RbS₆ octahedron, angles 87 to 101°]", "Ag1 and Ag4": "2 S at 2.39 Å (175 to 177° apart) and 4 Ag at 3.00 to 3.08 Å", "Ag2 and Ag3": "3 S at 2.52 to 2.74 Å and 6 Ag at 3.00 to 3.08 Å", "S1, S2 and S3": "4 Ag at 2.39 to 2.74 Å and 2 Rb at 3.31 to 3.32 Å"}, "shortest_distances_of_other_pairs_Å": {"Rb–Ag": 3.9}, "lowest_mixture_of_other_formulas": [{"formula": "RbAg7S4", "space_group": "P4/n", "share_of_atoms": 0.667, "formation_energy_eV_per_atom": -0.315, "structure_is_from": "the Materials Project"}, {"formula": "RbAg3S2", "space_group": "P-3m1", "share_of_atoms": 0.333, "formation_energy_eV_per_atom": -0.5, "structure_is_from": "OQMD"}], "energy_above_that_mixture_meV_per_atom": -26}, "measured": ["Measured at 296 K: a = 13.296 Å and c = 8.006 Å (Zhang et al., Inorganic Chemistry, 2013; COD 4336647). The relaxed volume is 4.0% larger. In the measured cell, the relaxed fractional coordinates put every atom within 0.11 Å of its measured place.", "Measured: volume 22.70 Å³/atom (296 K, diffraction)."], "notes_on_the_results": {"notes": ["DFT reaches this structure both by itself and after a learned potential has taken the relaxation's first steps. No distortion of lower symmetry was looked for, except any that an order of spins or orbitals brings, so the crystal may be unstable against one.", "Through their 2 S, Ag1 and Ag4 each share corners with 6 Ag (Ag–S–Ag 72 to 115°). Through their 3 S, Ag2 and Ag3 each share corners with 9 Ag (Ag–S–Ag 72 to 123°). That count leaves out Rb.", "Learned potentials relaxed some other structures of this formula and put them higher, and DFT didn't calculate them, so one may still be lower. The nearest is in space group P4/nbm, and is estimated to lie about 45 meV per atom higher.", "The relaxed crystal is itself among the listed phases, one from the Materials Project, and the Materials Project or the COD lists a sample in its space group.", "No moments survive from a start with parallel spins.", "The band gap is direct, at Γ."]}, "run_times": {"relaxation_and_ground_state": ["The learned potential PET-MAD, first guess at the structure, which DFT may not use (54 atoms): 24 s on 4 vCPUs (AMD EPYC).", "r²SCAN single point, 5 runs (54 atoms): from 15 s (12 k-points, spin-polarised) to 2.0 min (96 k-points) on 16 vCPUs, summing to 4.8 min.", "r²SCAN relaxation, 2 runs (54 atoms): 30 s (12 k-points, 5 steps) and 87 s (36 k-points, 9 steps) on 16 vCPUs.", "r²SCAN single point with band energies, 2 runs (54 atoms, 36 k-points): 66 s (bands at 3 k-points) and 2.3 min (bands at 32 k-points) on 16 vCPUs (Intel Xeon).", "Together these used 2.7 vCPU-hours."]}}